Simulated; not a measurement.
{"property": "XPS core-level shifts at a defect", "host": "zinc-blende InP", "formula": "InP", "space_group": "F-43m", "defect": "O on a site of P", "symbol": "O_P(+1)", "charge": 1, "series": ["Core-level shifts of the host's atoms around a guest on a site of P in zinc-blende InP"], "method": "Every value is calculated by DFT, and not measured, in the plane-wave PAW program VASP 6.6.1. The cell has 216 sites, on a lattice from r²SCAN in our DFT code, with one mean-value k-point, a cutoff of 410 eV and the PAW files In, O and P_GW. The In that gets a hole has In_d instead, whose d shell is in the valence, both with the hole and without, but not in the relaxation or the table of atoms. The start is the lowest state of this charge in an earlier search of many sites, shapes and spins, in r²SCAN and HSE06. Its relaxation is in the meta-GGA r²SCAN, as a closed shell. That state's bonds, charges and core levels are used to choose at most three atoms, within 5.5 Å of the defect. On that structure, r²SCAN, the screened hybrid HSE06 and the GGA PBEsol give each one's binding energy as the difference of two total energies (ΔSCF), without and with a whole core hole. Its electron leaves the cell, the valence electrons relax, and the atoms and the other core electrons are held. The hole has no spin, and there is no spin–orbit coupling. Such an energy holds a constant of the PAW file, so only its shift is given, from a reference in the same supercell. Our own code aligns each cell with the perfect one by its far atoms' core levels, and takes out the potential of a charged defect's images, as Kumagai and Oba's point charges (Phys. Rev. B 89, 195205) in the crystal's calculated static permittivity. Bader charges are from critic2, with the smooth valence density summed in the whole density's basins, so they can differ from all-electron ones. The warm-ups start from neutral atoms' density, which in a charged cell draws a harmless warning from VASP's mixer (BRMIX).", "definitions": "A positive shift is to a higher binding energy. It's that between two peaks of one sample, with one Fermi level, in the limit of few defects. A defect that moves the Fermi level also moves all the peaks together, which isn't counted. A charged defect's own potential is counted, with no screening by free carriers or by a nearby defect of the other sign. The initial-state part is from the Kohn–Sham core level in the ground state, and the screening part is the rest, which is negative where the electrons screen the hole better than at the reference. The final state is the one that an SCF with a closed shell reached, and there are no satellites, widths or intensities. Few atoms lie beside a dilute defect, so a shift doesn't show that its peak could be seen. A small v is a vacancy.", "lab_check": "This method missed its lab check, whose mark was a mean miss of 25%. On 36 shifts of a host's atom with one or two known bonds changed, r²SCAN's mean miss was 0.63 eV, or 56% of the measured shifts' mean size (59% in HSE06 and 52% in PBEsol). Of the 34 that were measured at 0.3 eV or more, it gave 33 the right sign and 1 almost no shift, but it gave the smaller shift of Si–H in silicon the wrong sign. All are lines of O, C, Si, Ge or As, so no metal's line was checked, and none was measured at a lone defect in a bulk crystal. They are of the same bond at a surface, at an interface or in a film, where its strain, screening and charge differ. Our shift was too large in 13 of the 14 where our defect was charged (mostly O–H), and too small in 15 of the 22 where it was neutral. On 6 shifts between two forms of a guest, mostly in heavily doped or implanted samples, r²SCAN's mean miss was 2.55 eV (89%), with every sign right. Most of that miss is from two shifts in SiO₂ between forms of opposite charge, which it made about 2.5 times too large.", "known_error": "In our tests in r²SCAN, a cell about twice as large moved 35 shifts at 16 charged defects by a mean 0.02 eV (1.5% of their mean size) and at most 0.08, and 12 shifts at 6 neutral ones by a mean 0.04 eV (6%) and at most 0.15, at a deep defect in silicon. A cutoff of 600 eV with harder PAW files for the light elements moved 20 shifts by a mean 0.01 eV (0.7%). Like atoms' core levels in the perfect cells differ by up to 0.04 eV, and mostly by under 0.01, so a shift of under 0.1 eV means little. Searching 61 defects again, with three times the random moves, found a lower state at 7 of their 183 stable charges (4%).", "notes": ["O's own line isn't given, as this defect is the reference for O's other forms in this crystal.", "With one k-point, atoms that should be alike beside a deep defect in silicon can differ in their places and shifts, and the most shifted of them is the one given. This host's narrow gap probably gives it the same error.", "In our tests on a few gas molecules, the frozen core of this PAW file for P made P 2p shifts about 8% larger than all-electron ΔSCF's in PySCF."], "lines": [{"line": "In 3d", "atom": "In5", "which": "the In whose bonds the defect changes most, or one of several such, which is on or near a site of its own, 2.3 Å from the nearest part of the defect", "neighbours_in_r²SCAN": "1 O at 2.34 Å and 3 P at 2.57 Å", "Bader_charge_in_r²SCAN_e": 0.95, "against": "the line of In in the perfect crystal", "shift_eV": {"r²SCAN": 0.68, "HSE06": 0.72, "PBEsol": 0.58}, "agreement_between_methods": "The three methods agree on the sign. They span 0.14 eV, or 21% of their mean size.", "parts_in_r²SCAN_eV": {"initial_state": 0.59, "screening": 0.09}, "alignment_and_images_included_in_r²SCAN_eV": 0.13, "reference_sites_in_r²SCAN": [{"neighbours": "4 P at 2.56 Å", "Bader_charge_e": 0.82}]}, {"line": "P 2p", "atom": "P9", "which": "of the P at and around the defect, the one with the largest initial-state shift, which is on or near a site of its own, 4.1 Å from the nearest part of the defect", "neighbours_in_r²SCAN": "4 In at 2.56 to 2.59 Å", "Bader_charge_in_r²SCAN_e": -0.82, "against": "the line of P in the perfect crystal", "shift_eV": {"r²SCAN": 0.26, "HSE06": 0.27, "PBEsol": 0.24}, "agreement_between_methods": "The three methods agree on the sign. They span 0.03 eV, or 12% of their mean size.", "parts_in_r²SCAN_eV": {"initial_state": 0.28, "screening": -0.02}, "alignment_and_images_included_in_r²SCAN_eV": 0.13, "reference_sites_in_r²SCAN": [{"neighbours": "4 In at 2.56 Å", "Bader_charge_e": -0.82}]}], "structure_in_r²SCAN": {"shape": "One O lies on a 4-fold site of P, with 4 In at 2.34 Å.", "largest_force_eV_per_Å": 0.02, "triplet_above_the_closed_shell_at_this_structure_and_k_point_eV": 1.12, "primitive_cell_Å": ["2.9534 -2.9534 0.0000", "-2.9534 0.0000 -2.9533", "2.9534 2.9534 0.0000"], "supercell_matrix": [[-3, -6, -3], [-3, 0, 3], [-3, 0, -3]], "nearest_image_Å": 17.7}, "run_times": ["r²SCAN relaxation in VASP, with core levels and a triplet's single point (216 atoms): 2,052 s on 16 vCPUs (AMD EPYC).", "r²SCAN relaxation of the perfect cell in VASP, with core levels (216 atoms): 463 s on 16 vCPUs (Intel Xeon).", "r²SCAN single point in VASP, and its Bader charges in critic2, 2 runs (216 atoms): 436 to 673 s each on 16 vCPUs (AMD EPYC).", "r²SCAN single points without a core hole and with each, in VASP, from a semilocal warm-up, 4 runs (216 atoms): 1,508 to 2,769 s each on 16 vCPUs (AMD EPYC, Intel Xeon).", "HSE06 single point without a core hole, in VASP, from a semilocal warm-up, 4 runs (216 atoms): 1,694 to 3,259 s each on 16 vCPUs (AMD EPYC, Intel Xeon).", "HSE06 single point with a core hole, in VASP, from a semilocal warm-up, 4 runs (216 atoms): 2,378 to 3,206 s each on 16 vCPUs (AMD EPYC, Intel Xeon).", "PBEsol single points without a core hole and with each, in VASP, from a semilocal warm-up, 4 runs (216 atoms): 525 to 691 s each on 16 vCPUs (AMD EPYC, Intel Xeon).", "PBEsol single point without a core hole, in VASP, from a semilocal warm-up (216 atoms): 196 s on 16 vCPUs (Intel Xeon)."]}